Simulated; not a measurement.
{"formula": "C12H12N2", "space_group": "P-1", "property": "Bader charges", "method": {"name": "r²SCAN+rVV10, with Bader's analysis of the density", "program": "our DFT code", "known_error": "In our tests on over 100 crystals, our DFT code's and VASP's mean charges of an element differed by 0.01 e in the median, and by about 0.3 e at most, in perchlorates, where our DFT code's match a calculation with all the electrons."}, "notes": ["Sites are numbered by element in the order of the structure's list, and are given only where an element's atoms differ by 0.05 e or more.", "A Bader charge is not an oxidation state: in a salt it's usually smaller, and in an alloy it also counts how the atoms share the space.", "Our own script averages the atoms' charges, and gives any maximum of the density on a bond between two like atoms of a non-metal or metalloid to those atoms.", "The remaining notes are on the crystal's structure and ground state.", "In a crystal of molecules, the gap in r²SCAN+rVV10 was typically 35 to 45% narrower than by G₀W₀ in our tests."], "structure": {"cell": {"a": 5.789, "b": 7.872, "c": 10.412, "alpha": 95.81, "beta": 90.9, "gamma": 95.17}, "sites": [["C", "2i", 0.0181, 0.2943, 0.0911], ["C", "2i", 0.0744, 0.3437, 0.3214], ["C", "2i", 0.1439, 0.2695, 0.2003], ["C", "2i", 0.1726, 0.6091, 0.8984], ["C", "2i", 0.2231, 0.5366, 0.7765], ["C", "2i", 0.2689, 0.1002, 0.649], ["C", "2i", 0.3013, 0.7748, 0.2397], ["C", "2i", 0.3213, 0.0738, 0.7758], ["C", "2i", 0.3539, 0.7499, 0.3671], ["C", "2i", 0.376, 0.2175, 0.4392], ["C", "2i", 0.431, 0.1888, 0.5765], ["C", "2i", 0.4639, 0.863, 0.1681], ["H", "2i", 0.0707, 0.2399, -0.0027], ["H", "2i", 0.1509, 0.4021, 0.5137], ["H", "2i", 0.1009, 0.0511, 0.6059], ["H", "2i", 0.1332, 0.7246, 0.1976], ["H", "2i", 0.195, 0.0022, 0.83], ["H", "2i", 0.2743, 0.5864, 0.9819], ["H", "2i", 0.2267, 0.6826, 0.4235], ["H", "2i", 0.294, 0.1968, 0.1937], ["H", "2i", 0.3666, 0.457, 0.7633], ["H", "2i", 0.3309, 0.0935, 0.3827], ["H", "2i", 0.4236, 0.8824, 0.0687], ["H", "2i", 0.4692, 0.7223, 0.6032], ["N", "2i", 0.1044, 0.5572, 0.669], ["N", "2i", 0.1807, 0.3198, 0.4339]], "relaxed_in": "r²SCAN+rVV10", "starting_structure": "a measured one from the Crystallography Open Database"}, "values": {"mean_charges_e": {"C": 0.13, "H": 0.09, "N": -1.31}, "charges_of_unlike_sites_e": {"C1": -0.05, "C2": 1.06, "C3": -0.04, "C4": -0.04, "C5": 0.53, "C6": -0.05, "C7": -0.06, "C8": -0.05, "C9": -0.05, "C10": 0.38, "C11": -0.02, "C12": -0.06, "H1": 0.05, "H2": 0.49, "H3": 0.05, "H4": 0.06, "H5": 0.05, "H6": 0.05, "H7": 0.07, "H8": 0.06, "H9": 0.07, "H10": 0.04, "H11": 0.04, "H12": 0.04}, "mean_basin_volumes_Å3": {"C": 10.6, "H": 6.3, "N": 14.1}}, "ground_state": {"method": "r²SCAN+rVV10", "program": "our DFT code", "energy_above_hull_meV_per_atom": 158, "magnetic_order": "none"}, "notes_on_the_results": {"notes": ["The remaining notes are on the crystal's structure and ground state.", "Its volume ends 5% smaller than in the measured structure from which it began. The calculation leaves out thermal and zero-point expansion."]}, "run_times": {"this_property": ["Our DFT code, r²SCAN+rVV10 single point with Bader charges (52 atoms, 96 k-points): 28 s on 16 vCPUs (AMD EPYC)."]}}